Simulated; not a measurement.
{"formula": "ScCoB4", "space_group": "Pbam", "property": "vacancy", "of": {"defect": "Co vacancy", "charge": 0}, "method": {"name": "r²SCAN supercell, relaxed in a fixed cell", "program": "dft", "known_error": "In 25 pure metals the vacancy's energy was 0.3 eV from the measured one on average and up to 1.1 eV off; no alloy or metallic compound was checked, and of magnetic compounds only two oxides, whose O vacancies were 0.3 and 0.9 eV too high."}, "notes": ["It is in a supercell of 96 atoms that repeats every 8.6 Å.", "In the compound the chemical potential of Co is at most its element's, and wherever it is lower, the vacancy costs less by as much."], "values": {"formation_energy_with_its_atom_put_in_its_element_eV": 2.37, "the_same_with_no_atom_moved_eV": 2.53, "element_as": "ferromagnetic fcc Co (space group Fm-3m, lower in r²SCAN than its usual form)", "change_of_net_moment_muB": 0.0}, "structure": {"cell": {"a": 5.757, "b": 11.142, "c": 3.204}, "sites": [["Sc", "4g", 0.13, 0.1497, 0], ["Co", "4g", 0.1363, 0.41, 0], ["B", "4h", 0.0215, 0.6936, 0.5], ["B", "4h", 0.1133, 0.5477, 0.5], ["B", "4h", 0.1353, 0.9684, 0.5], ["B", "4h", 0.2115, 0.814, 0.5]], "relaxed_in": "r²SCAN", "starting_structure": "a calculated one from the Materials Project"}, "ground_state": {"method": "r²SCAN", "program": "dft", "energy_above_hull_meV_per_atom": 0, "magnetic_order": "none"}, "notes_on_the_results": {"notes": ["Relaxing moves the nearest atoms: 10 B by under 0.01 Å on average.", "A learned potential (PET-OMat) gave DFT its first guess, and found no other low minimum by pushing the atoms around this vacancy."]}, "run_times": {"this_property": ["The learned potential PET-OMat, relaxations of a supercell with a vacancy (95 atoms, 1 defect position): 24 s on 16 vCPUs (Intel Xeon).", "r²SCAN relaxation in a fixed cell, 2 runs (32 k-points): 47 s (95 atoms, 5 steps) and 60 s (96 atoms, 4 steps) on 16 vCPUs (AMD EPYC).", "r²SCAN single point, 5 runs: from 25 s (24 atoms, 768 k-points) to 3.2 min (95 atoms, 192 k-points) on 16 vCPUs (AMD EPYC), summing to 8.1 min.", "r²SCAN single point (24 atoms, 128 k-points): 19 s on 4 vCPUs (AMD EPYC).", "Together these used 2.8 vCPU-hours.", "Its runs, timed or not, include those on the perfect crystal, but not any shared ones behind its element's energy."]}}